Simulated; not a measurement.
{"formula": "SrRuIrAs2", "space_group": "I-4m2", "property": "Mössbauer parameters", "of": {"nucleus": "193Ir"}, "method": {"name": "r²SCAN", "program": "dft", "known_error": "These runs use's own PAW data, which differ from the ground state's."}, "notes": ["Spin–orbit coupling is left out, which can move the gradients at and beside Ir. In our tests it moved some heavy elements' by next to nothing, and Bi's in Bi₂Se₃ by over half."], "structure": {"cell": {"a": 4.109, "c": 11.952}, "sites": [["Sr", "2a", 0, 0, 0], ["Ru", "2c", 0, 0.5, 0.25], ["Ir", "2d", 0, 0.5, 0.75], ["As", "4e", 0, 0, 0.3592]], "relaxed_in": "r²SCAN", "starting_structure": "a calculated one from the Open Quantum Materials Database"}, "values": {"sites": {"Ir": {"isomer_shift_mm_per_s": -0.72, "quadrupole_splitting_mm_per_s": 1.99, "Vzz_1e21_V_per_m2": 12.9, "asymmetry": 0, "Vzz_axis": "along c"}}}, "ground_state": {"method": "r²SCAN", "program": "dft", "energy_above_hull_meV_per_atom": 0, "magnetic_order": "none"}, "notes_on_the_results": {"notes": ["The parameters are for atoms at rest. Velocities are for the γ ray of 73 keV. The splitting has the sign of eQVzz, for the ground level's tabulated quadrupole moment Q of +751 mb (Stone, IAEA, INDC(NDS)-0833, 2021).", "By Löwdin's projections in the DFT code, Ir's d orbitals hold 8.11 electrons, and dxy + dx²−y² − (dxz + dyz)/2 − dz² is −0.17, with z along the axis of Vzz. These counts move charge from anions to cations, so they compare only between sites with like neighbours, and to about 0.03 electron. A positive imbalance makes Vzz more positive, but uneven p orbitals, which aren't counted, often outweigh it.", "The isomer shift is against Ir metal, from the density at the nucleus by a straight line that is fitted to the measured shifts of 7 sites. So few sites make the known error itself unsure, and five of them are complex ions, which we calculated in salts of our own choice."]}, "run_times": {"this_property": ["r²SCAN single point with electric field gradients (5 atoms, 4,000 k-points): 58 s on 4 vCPUs (Intel Xeon).", "r²SCAN single point with electric field gradients on a coarser k-mesh as a check (5 atoms, 1,944 k-points): 34 s on 4 vCPUs (Intel Xeon).", "r²SCAN single point (5 atoms, 864 k-points): 26 s on 4 vCPUs (AMD EPYC).", "Together these used 7.9 vCPU-minutes."]}}